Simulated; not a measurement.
{"formula": "ScCo3Si7", "space_group": "R-3c", "property": "optical response and colour of a metal", "method": {"name": "r²SCAN", "program": "dft", "known_error": "In our tests on 21 metals, its reflectance near 633 nm missed the measured one by 4 percentage points in the median, but by 19 to 28 in copper, TiN and AuAl₂, and in an earlier test by 38 in VN."}, "notes": ["The spectrum is that of independent particles, without local fields or spin–orbit coupling. The free electrons' damping isn't calculated, but taken as 0.1 eV. The transitions between bands are smeared by 0.1 eV, and their lifetimes, which would smooth peaks and dips, are left out.", "A reflectance is a flat surface's at normal incidence, and the colour is that of its mirror reflection in daylight. They and ε are means over polarisations. The film is free-standing and has that mean ε, and the sunlight is AM1.5G. The sphere is far smaller than the wavelength, and a value for a range is a mean over photon energy. The dip is the lowest clear local minimum from 390 to 750 nm, and its place is only rough.", "The lowest plasmon is taken as the first energy at which ε₁ rises through zero with an ε₂ under 2, or under 5 if that zero is sharp. The strongest peak of energy loss can lie far higher. Over 8 eV ε₁ often grazes zero, so the plasmon can be many eV wide, and another zero could have counted. Its energy hasn't been tested against measurement.", "The remaining notes are on the crystal's structure and ground state.", "r²SCAN puts the magnetic metals Cr, Fe and Co too low in energy beside many of their compounds, so one that has been made can seem unstable, most of all where that element is among its competing phases."], "values": {"unscreened_plasma_energy_of_free_electrons_eV": 1.94, "least_unscreened_plasma_energy_over_polarisations_eV": 1.45, "polarisation_of_plasmon_and_onset": "across c", "lowest_plasmon_eV": 20.13, "interband_onset_eV": null, "reflectance_percent": {"450 nm": 48, "550 nm": 53, "633 nm": 53, "650 nm": 52}, "permittivity_at_633_nm": {"ε1": 21, "ε2": 25}, "dip_in_reflectance": {"wavelength_nm": 450, "reflectance_percent": 48}, "interband_ε2": {"0.5 eV": 9.4, "0.75 eV": 13, "1 eV": 25, "1.25 eV": 25, "1.5 eV": 19, "2 eV": 27, "3 eV": 20, "5 eV": 17}, "colour_CIELAB": {"L*": 78, "a*": 0, "b*": 4, "C*": 4}, "sunlight_absorbed_by_an_opaque_piece_percent": 48, "daylight_through_a_10_nm_film_percent": 16, "width_of_hyperbolic_range_eV": 0.0, "absorption_of_a_small_sphere_in_water_um2_per_um3": {"400 to 700 nm": 7.8, "700 to 1350 nm": 2.7}, "mean_interband_ε2_from_800_to_2500_nm": 19}, "structure": {"cell": {"a": 7.188, "c": 18.761}, "sites": [["Sc", "6b", 0, 0, 0], ["Co", "18e", 0.3227, 0, 0.25], ["Si", "6a", 0, 0, 0.25], ["Si", "36f", 0.0127, 0.2102, 0.1367]], "relaxed_in": "r²SCAN", "starting_structure": "a calculated one from the Alexandria database"}, "ground_state": {"method": "r²SCAN", "program": "dft", "energy_above_hull_meV_per_atom": 35, "magnetic_order": "none"}, "notes_on_the_results": {"notes": ["The free electrons' plasma energy is 1.94 eV (2.1 across c and 1.4 along c). The plasmon is given for light polarised across c, where the crystal conducts best. That polarisation's ε₁ first rises through zero at 0.33 eV, but with an ε₂ of 20 that is too damped to count as a plasmon. The lowest zero that is sharp, or has little loss, is the plasmon at 20.13 eV.", "Up to 8 eV, the mean ε₂ of the transitions between bands has local peaks of 24 at 1.2 eV, 28 at 2.1 eV and 23 at 3.8 eV. For light polarised across c, the ε₂ of the transitions between bands is already over 1 at 0.3 eV, the lowest energy that is looked at, so no onset is given. A clear window, in which it stays under 1 just above the plasmon, is looked for only where the plasmon lies under 5 eV.", "The absorption of a small sphere of it in water has no strong, clear peak between 0.5 and 5 eV, but rises to 31 μm² per μm³ by 5 eV. The sphere's plasmon needs ε₁ near −3.5 and a small ε₂.", "From 4.24 eV to 4.46 eV, ε₁ is negative for one polarisation and positive for another. But to count as hyperbolic it has to be larger in size than ε₂ in both, and no such range is 0.05 eV wide. Within that stretch it comes nearest at 4.32 eV, where ε is −0.98 + 20i across c and 0.31 + 18i along c."]}, "run_times": {"this_property": ["r²SCAN single point with independent-particle optics (22 atoms, 6×6×6 k-mesh, 220 bands, k·p interpolation between the k-points): 45 s on 16 vCPUs (AMD EPYC)."]}}